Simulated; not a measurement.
{"material": "amorphous Hf₆₈Al₂₀Zr₁₂ oxynitride with 28% N", "nominal_atomic_percent": {"Al": 7.5, "Hf": 25.5, "N": 17.5, "O": 45.0, "Zr": 4.5}, "how_its_cells_were_made": "The learned potential PET-MAD-S 1.6 cooled 6 melts of about 100 atoms (starting temperature 4200 to 4500 K) at 93 to 99 K/ps, with its pressure corrected to DFT's, to 45% of their starting temperature, and then to 300 K in a few ps. VASP, in r²SCAN+rVV10 without spin, then relaxed each glass's atoms and volume at 0 K. Springs kept the hot anions from pairing. So fast a quench leaves more disorder than a real glass has, and the composition may really crystallise or unmix.", "cell": "Number 1 of 6. One cell's values scatter about the glass's.", "atoms_in_the_cell": {"Al": 7, "Hf": 25, "N": 17, "O": 45, "Zr": 5}, "structure": {"method": "A learned potential's quench, last relaxed in r²SCAN+rVV10 by our DFT code.", "cubic_cell_side_angstrom": 10.663, "positions_angstrom": {"Al": [[8.72, 4.07, 8.55], [0.49, 7.6, 1.64], [7.16, 2.22, 7.36], [0.46, 9.88, 0.42], [3.83, 4.63, 4.73], [5.69, 7.12, 9.73], [6.0, 4.87, 0.68]], "Hf": [[8.79, 3.0, 2.72], [6.68, 5.31, 3.96], [0.05, 10.44, 3.78], [7.93, 8.7, 0.08], [9.96, 7.56, 4.84], [5.57, 4.91, 7.65], [3.75, 10.55, 4.17], [5.72, 1.72, 9.7], [5.81, 0.15, 1.69], [7.0, 8.81, 3.99], [1.01, 2.43, 4.21], [8.7, 0.89, 9.43], [3.57, 2.11, 7.12], [3.9, 3.24, 1.98], [0.55, 2.5, 0.65], [8.51, 10.48, 6.3], [8.92, 5.78, 0.96], [1.58, 4.91, 7.35], [2.96, 10.61, 9.64], [2.62, 7.45, 9.37], [0.81, 9.72, 6.93], [0.31, 1.91, 7.52], [10.13, 6.92, 8.84], [1.41, 5.56, 3.56], [4.1, 7.29, 6.01]], "N": [[4.4, 0.6, 0.23], [3.24, 6.4, 4.25], [8.94, 9.33, 4.31], [10.45, 1.67, 2.5], [2.48, 3.8, 3.61], [9.87, 0.03, 7.93], [8.22, 6.35, 4.96], [7.14, 0.42, 8.12], [7.77, 3.57, 4.48], [1.96, 0.65, 3.96], [9.92, 7.48, 0.28], [5.53, 7.22, 7.78], [1.98, 0.59, 7.57], [7.51, 4.98, 7.34], [10.36, 0.83, 5.56], [5.45, 2.87, 7.78], [6.84, 8.97, 6.14]], "O": [[8.24, 7.73, 8.85], [10.18, 2.43, 9.47], [1.98, 3.15, 8.24], [3.39, 4.13, 6.37], [2.3, 3.25, 0.84], [5.46, 3.16, 0.55], [7.11, 0.59, 0.13], [2.85, 6.57, 7.35], [4.45, 0.67, 8.34], [7.23, 1.69, 2.54], [1.32, 5.87, 9.24], [5.99, 10.51, 3.89], [9.43, 10.11, 0.01], [10.28, 6.64, 2.87], [4.16, 9.23, 2.56], [10.29, 4.05, 3.83], [5.15, 3.79, 3.85], [0.45, 9.29, 2.08], [4.38, 1.45, 5.43], [9.86, 3.99, 1.22], [4.54, 1.47, 2.8], [4.66, 5.24, 1.8], [3.63, 8.99, 8.58], [7.05, 6.72, 0.47], [7.39, 4.69, 1.99], [6.16, 8.89, 9.78], [10.15, 5.13, 7.61], [7.12, 9.16, 1.88], [1.99, 6.72, 1.89], [7.63, 2.77, 9.27], [5.9, 7.16, 3.39], [0.92, 8.29, 8.36], [0.67, 3.36, 6.07], [5.37, 5.61, 5.61], [1.25, 0.72, 10.64], [5.6, 5.3, 9.66], [7.3, 1.34, 5.78], [4.16, 7.26, 0.07], [3.98, 9.23, 5.76], [1.9, 8.93, 10.6], [8.93, 2.84, 7.15], [0.58, 5.93, 5.4], [9.01, 5.25, 9.79], [9.6, 7.93, 6.79], [0.9, 8.87, 5.02]], "Zr": [[7.58, 7.13, 6.95], [9.29, 4.44, 5.67], [6.17, 2.0, 4.27], [5.61, 9.55, 7.82], [4.02, 7.22, 2.26]]}}, "density": {"method": "The volume that VASP's r²SCAN+rVV10 gave after the learned potential's quench.", "known_error": "It was 4% from the measured density (root mean square) in 45 oxide glasses and dense films.", "g_per_cm3": 8.31}, "thermal_conductivity": {"method": "Calculated by the harmonic theory of Allen and Feldman, in r²SCAN+rVV10 without spin, by our plane-wave PAW DFT code. That relaxed the cell's atoms again at its volume, to 0.003 eV/Å, and found its force constants by perturbation theory, at 500 eV and Γ. They were interpolated to 4×4×4 wavevectors, with the long-ranged forces of the Born charges. A mode's diffusivity sums its couplings to the others by the heat flux, and we gave that sum's delta function a Gaussian's standard deviation of 1.2 meV, which is four spacings of the lower half of the modes. The modes have Bose–Einstein statistics, and the structure is frozen at every temperature. Anharmonicity, the long free paths of sound waves, any electrons' heat and a film's interfaces are left out.", "known_error": "It usually reads low, and it failed its check on films. For about 55 bulk oxide glasses at room temperature, it gave a median 0.8 of the measured value, and 0.65 to 1.1 for eight in ten. About a quarter of those were measured as diffusivities, which we multiplied by our own heat capacities. For 19 oxide and nitride films the median was 0.8 too, but that range was 0.5 to 1.6, and it predicted the changes between one laboratory's films no better than assuming none. In–Zn and In–Ga–Zn oxides read 0.45 to 0.75, and no oxide of Hf or Zr could be checked. Other temperatures are nearly unchecked, and the cold values can be much lower still, as Si₃N₄'s was at 100 K.", "at_300_k_w_per_m_k": 0.84, "along_x_y_and_z_at_300_k_w_per_m_k": [0.86, 0.867, 0.793], "by_temperature_w_per_m_k": {"100 K": 0.391, "150 K": 0.548, "200 K": 0.674, "250 K": 0.77, "300 K": 0.84, "400 K": 0.931, "500 K": 0.982, "600 K": 1.01}}, "dielectric_response": {"method": "Perturbation theory in r²SCAN+rVV10 by our DFT code, on a shifted 2×2×2 mesh, with the ions' part from the harmonic modes at Γ. One soft mode can dominate that part in a cell.", "known_error": "These weren't themselves checked against measurements. In 356 oxide cells both constants were a median 2% above those of a method in VASP, whose static constant erred by about 25% against measured oxides. That one was 1.6 to 1.8 times too high for five of nine films with much La or Zr, and only 0.4 to 0.6 of the four highest measured constants, those of Nb₂O₅, SrTa₂O₆, LaLuO₃ and a bismuth borate.", "electronic_dielectric_constant": 5.07, "static_dielectric_constant": 21.4, "mean_born_charges_e": {"Al": 3.06, "Hf": 4.84, "N": -3.12, "O": -2.53, "Zr": 4.94}}, "run_times": ["r²SCAN+rVV10 relaxation, perturbation theory with a field and Allen–Feldman sums in our DFT code (99 atoms): 728 s on 16 vCPUs (AMD EPYC)."]}